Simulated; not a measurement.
{"step": "MoH2Cp2* → MoH2(cyclo[CCHCHCHCH])(Cp)* + H*", "covered_by": "(Cp)*, 2 in the cell, or 1.1 a nm²", "abbreviations": {"Cp": "cyclopentadienyl, C5H5"}, "face": "Mo(110)", "about": "Part of a network of reactions for the thermal atomic layer deposition of Mo on itself. The slab was cut from the crystal at rev-vdW-DF2's lattice (a = 3.149 Å), and is 6.7 Å thick, with its lowest 50% of atoms held. In rev-vdW-DF2's tests of this slab with Cl, CO and an adatom, a finer k-mesh than the energies' moved an energy of adsorption by up to 0.03 eV (1.5%), a wider cell (where the site was the same) by 0.02 eV (0.8%), and more held layers by 0.02 eV (0.9%), where the percentages are of those energies' mean size. ", "method": "Plane-wave PAW DFT in our DFT code. rev-vdW-DF2 made the structures and vibrations, from starts that learned potentials proposed, and r²SCAN+rVV10, optB88-vdW and RPBE are single points on those structures. optB88-vdW is close kin to rev-vdW-DF2, so their agreement shows little. RPBE has no dispersion, so it binds large fragments too weakly, to the slab and to each other. A star marks what is adsorbed. Energies are electronic, with no zero-point energy unless they say so. PET-MAD ran with D3 dispersion. The slab is Mo100, with its lowest 50 atoms held, in a cell of 1.75 nm² by 25 Å, with a dipole correction. Its k-mesh is 2×2 shifted for structures and 3×3 for energies, which are extrapolated from a Gaussian smearing of 0.2 eV. Each energy had a search for lower electronic states. rev-vdW-DF2's also tested for a magnet, and the other methods have spin only where it found one. In a bond or a structure the slab's atoms are marked (s) and the layer's (l), and z is from the slab's highest atom under the layer alone. Atoms count as bonded within 1.22 times the sum of their covalent radii plus 0.1 Å, and hollows of different stacking aren't told apart. Wavenumbers are with the slab held still, so by the reduced mass the stretch of a bond to one of its atoms is too low, by up to about half where that atom is much the lighter. The layer is held still too, so the stretch of a heavy atom's bond to one of its light atoms can be several times too low. The layer's copies are spectators, and whatever the equation names is added to them. Every structure has that same count, which stay whole on the slab but are arranged anew, and its energy is taken against the layer alone, as its own search arranged it, which needn't be the lowest way. What is added can squeeze the spectators into the rest of a small cell, which can cost more than on a wide face at this coverage. Only a metal atom that is added, bare or in a complex, may bond to spectators, and not if one of its ligands is their like. Any other bond to one counts as another species, and so as another step. Whether such a layer would form, or last at a process's temperature, isn't tested here. Each reactant and product is at its lowest found, in a cell of its own with the whole layer. But MoH2Cp2* was sought by landing the free molecule, so a lower form may lie behind a barrier. A path may pass through such a form, and the values still count from the given one.", "the_layer_alone_in_rev-vdW-DF2": {"copies_by_their_bonds": {"C to 1 Mo; C to 2 Mo (×4)": 2}}, "search": "The learned potential PET-MAD began 18 scans and 40 guesses with the bonds half made, tried tops in 112 further arrangements of the spectators, and refined the lowest. A further search put DFT's top on the clean face among the spectators. DFT tried only the lowest few paths, and a lower one may exist. Moves between sites, of the spectators too, are taken to be faster than the step.", "known_errors": ["Against 15 barriers of small molecules on Ru, Rh, Ir and NiAl, derived from measurements (three are those of functionals that match molecular beams, one of them RPBE), the mean absolute error was 0.41 eV (46% of the mean size) in rev-vdW-DF2, 0.50 (55%) in r²SCAN+rVV10, 0.35 (39%) in optB88-vdW and 0.16 (18%) in RPBE. On average rev-vdW-DF2 put the 7 from the gas 0.56 eV (77%) too low, the 5 splittings on the surface 0.29 eV (31%) too low and the 3 recombinations 0.28 eV (22%) too high. In rev-vdW-DF2, 29 differences between them of over 0.2 eV (0.87 on average) were 58% off, and 86% had the right sign. So rev-vdW-DF2 missed our pass mark (0.2 eV and 25%, with differences under 50% off and 85% right in sign). RPBE met it. Trends between faces are barely tested. No measured case had a halogen, a precursor or a large ligand, or was on Mo or a silicide.", "In all 26 whole reactions that were checked against tabulated enthalpies (of metal halides, carbonyls and RuO₄), all four methods put the way from the gaseous precursor to the film too far uphill, by a mean 1.6 to 1.9 eV a molecule (47% to 57% of the mean size). Their spread doesn't show this error, and how it's shared among the steps is unknown.", "That check is of clean faces. Among spectators only two values were checked, water's binding among O on Ru and CO's barrier to burning among O on Rh (with 0.44 of a layer, against the measured 0.5), and the mean absolute error was 0.18 eV (20% of the mean size) in rev-vdW-DF2, 0.33 (37%) in r²SCAN+rVV10, 0.18 (21%) in optB88-vdW and 0.27 (30%) in RPBE. These are too few for a pass.", "A lower arrangement may exist. A fragment that is no step's reactant has seldom had such a start.", "Of 161 random states and tops on covered faces, a search twice as long from another seed found one lower by over 0.1 eV for 29 (18%), by 1.12 eV at most, and only a higher one for 25. It found one for 1 of the 2 that had none.", "In 14 random cases with no spin in the narrower cells, VASP's r²SCAN+rVV10 gave the saddles' heights over their two ends within 0.008 eV of this program's on average (1.0% of their mean size), and 0.04 eV at worst."], "outcome": "The top is a saddle that was converged on DFT's forces, with a negative curvature along its mode. DFT relaxations from its two sides gave the structures before and after it. Those could stop at 0.05 eV/Å, so either may be a shelf and no true minimum.", "top_above_the_reactants_eV": {"covered": {"rev-vdW-DF2": 0.95, "r²SCAN+rVV10": 0.98, "optB88-vdW": 1.0, "RPBE": 0.94, "range": "0.06 eV, 6% of their mean size (0.05 eV without RPBE)"}, "clean": {"rev-vdW-DF2": 0.95, "r²SCAN+rVV10": 0.98, "optB88-vdW": 1.02, "RPBE": 1.01}}, "top_above_the_free_molecule_eV": {"covered": {"rev-vdW-DF2": -3.36, "r²SCAN+rVV10": -3.73, "optB88-vdW": -3.12, "RPBE": -0.88, "range": "2.85 eV, 103% of their mean size (0.61 eV without RPBE)", "signs": "agree"}, "clean": {"rev-vdW-DF2": -3.67, "r²SCAN+rVV10": -4.05, "optB88-vdW": -3.4, "RPBE": -1.33}}, "rise_of_the_top_from_the_clean_face_eV": {"rev-vdW-DF2": 0.31, "r²SCAN+rVV10": 0.31, "optB88-vdW": 0.28, "RPBE": 0.46, "range": "0.18 eV, 53% of their mean size (0.03 eV without RPBE)", "signs": "agree"}, "entrance": "PET-MAD pressed the molecule through the layer onto the slab and lifted it off in several ways, and DFT relaxed only the highest point of the lowest one or two, with the height of its centre held and springs that keep its bonds from stretching far, which can raise it. A point whose layer then moved by over 0.8 Å is passed over, so the easiest way in may be lower. It lay 5.4 Å from the slab, and at -0.34 eV against the free molecule in rev-vdW-DF2. So no clear barrier over the gas was seen, but the potential may hide one further in.", "rates": {"about": "By transition-state theory, at kT/h over the highest in free energy of the top and the two sides, with no tunnelling, diffusion or count of equivalent paths. Where two fragments meet, a constant is per site, and is to be multiplied by both coverages. The adsorbate's atoms vibrate harmonically on a rigid slab, with imaginary modes and those under 50 cm⁻¹ raised to that, which understates the entropy of what is loosely bound. They leave out the layer's own vibrations and the entropy of its arrangements. The products apart have no energy here, so no rise to them is counted.", "°C": [200, 300, 400], "forward": {"rev-vdW-DF2_zero_point_change_to_the_top_eV": -0.17, "rev-vdW-DF2_prefactor_over_the_top_at_300_°C_per_s": "1.0e+13", "log10_rate_constant_per_s": {"rev-vdW-DF2": [4.6, 6.1, 7.2], "r²SCAN+rVV10": [4.3, 5.9, 7.0], "optB88-vdW": [4.0, 5.6, 6.8], "RPBE": [4.7, 6.2, 7.3], "range": [0.7, 0.6, 0.5], "range_without_RPBE": [0.6, 0.5, 0.4]}}, "from_the_gas": {"about": "Of an ideal gas that is trapped at every collision, and then either leaves or takes this step, on 15 sites a nm². It assumes a free way to where the path begins, which may be a ready hole in the layer, so the real chance may be orders of magnitude lower.", "collisions_per_site_and_s_at_10_Pa": [5300.0, 4900.0, 4500.0], "log10_chance_per_collision_if_the_way_in_is_free": {"rev-vdW-DF2": [0.0, 0.0, 0.0], "r²SCAN+rVV10": [0.0, 0.0, 0.0], "optB88-vdW": [0.0, 0.0, 0.0], "RPBE": [0.0, 0.0, 0.0], "range": [0.0, 0.0, 0.0], "range_without_RPBE": [0.0, 0.0, 0.0]}}}, "in_rev-vdW-DF2": {"apart": {"MoH2Cp2*": "Mo to 4 Mo; C to 1 Mo (×3); C to 2 Mo (×3); H to 1 Mo (×2)"}, "along_the_path": {"before": {"eV_against_the_top_on_the_structures_mesh": -0.96, "parting_C20–H21_Å": 1.09, "bonded": "Mo to 4 Mo; C to 1 Mo (×3); C to 2 Mo (×3); H to 1 Mo (×2)"}, "top": {"eV_against_the_top_on_the_structures_mesh": 0.0, "parting_C20–H21_Å": 1.53, "bonded": "Mo to 4 Mo; C to 1 Mo (×3); C to 2 Mo; C to 3 Mo; H to 1 Mo (×3)"}, "after": {"eV_against_the_top_on_the_structures_mesh": -0.83, "parting_C20–H21_Å": 2.92, "bonded": "Mo to 4 Mo; C to 1 Mo (×3); C to 2 Mo; C to 3 Mo; H to 3 Mo; H to 1 Mo (×2)"}}, "at_the_top": {"bonds_to_the_slab_Å": {"Mo1–Mo(s)": [2.68, 2.75, 2.85, 3.29], "C12–Mo(s)": [2.22], "C14–Mo(s)": [2.44], "C16–Mo(s)": [2.28], "C18–Mo(s)": [2.24, 2.54], "C20–Mo(s)": [2.12, 2.37, 2.51], "H21–Mo(s)": [1.85], "H22–Mo(s)": [1.9], "H23–Mo(s)": [1.93]}, "own_bonds_Å": {"Mo1–C2": 2.37, "Mo1–C4": 2.33, "C2–C4": 1.43, "Mo1–C6": 2.3, "C4–C6": 1.43, "Mo1–C8": 2.31, "C6–C8": 1.44, "Mo1–C10": 2.35, "C2–C10": 1.43, "C8–C10": 1.43, "Mo1–C12": 2.38, "Mo1–H13": 2.06, "C12–H13": 1.15, "C12–C14": 1.5, "C14–C16": 1.43, "C16–C18": 1.44, "C12–C20": 1.51, "C18–C20": 1.49, "Mo1–H22": 1.83, "Mo1–H23": 1.9}, "bader_charge_e": -1.69, "bader_charges_e": {"Mo1": 0.86, "C2": -0.17, "C4": -0.12, "C6": -0.14, "C8": -0.14, "C10": -0.11, "C12": -0.31, "C14": -0.18, "C16": -0.15, "C18": -0.27, "C20": -0.44}, "work_function_eV": {"the_layer_alone": 4.06, "with_it": 3.52}, "wavenumbers_cm-1": "1122i 48 61 86 103 126 145 155 209 254 286 316 334 339 352 393 459 512 564 569 577 607 656 710 730 747 763 784 785 803 812 829 830 852 867 883 907 958 960 974 985 989 1010 1024 1039 1054 1088 1094 1173 1208 1220 1224 1279 1314 1331 1340 1348 1389 1398 1524 2409 2796 2920 3055 3105 3127 3132 3140 3149", "to_the_nearest_spectators_Å": ["H22–H(l) 2.34", "H21–H(l) 2.46"], "structure_Å": "Mo1 0.00 0.00 2.07; C2 1.88 -1.19 2.88; H3 2.65 -1.73 2.30; C4 1.96 0.17 3.32; H5 2.75 0.87 3.05; C6 0.84 0.43 4.17; H7 0.64 1.36 4.69; C8 0.06 -0.77 4.25; H9 -0.85 -0.91 4.83; C10 0.71 -1.76 3.45; H11 0.37 -2.78 3.29; C12 -2.16 1.01 2.03; H13 -1.46 1.15 2.94; C14 -3.43 0.24 2.24; H15 -3.43 -0.77 2.65; C16 -4.54 1.13 2.39; H17 -5.50 0.89 2.85; C18 -4.14 2.41 1.87; H19 -4.64 3.37 2.13; C20 -2.70 2.32 1.50; H21 -1.55 3.33 1.51; H22 -1.23 -1.29 1.69; H23 0.41 1.78 1.56; Mo(s) 2.08 -1.47 -0.02; Mo(s) 1.24 1.10 -0.04; Mo(s) -0.62 -1.59 -0.08; Mo(s) -1.54 1.01 -0.11; Mo(s) -4.33 1.02 0.11; Mo(s) -5.25 3.65 -0.06; Mo(s) -2.38 3.68 -0.09; H(l) -1.93 -3.30 2.69; H(l) -1.19 5.47 2.67"}}, "doubts": ["Some of these results are doubtful; see the notes after them."], "notes_on_the_results": {"doubts": ["MoH2Cp2* has a ring that lies on the surface, and holds its Mo by only one carbon, so it's well on the way to splitting.", "On PET-MAD 8 of 56 starts of MoH2Cp2* broke up, so it may split where it reaches the slab, as most of those starts put it in a ready hole in the layer. Its state is only the lowest that stayed whole.", "MoH2Cp2* on the clean face has a ring that lies on the slab, and holds its Mo by only one carbon, so it's well on the way to splitting.", "In rev-vdW-DF2 2 of 5 starts of MoH2Cp2* on the clean face didn't stay as they were. The lowest of those became MoH2(cyclo[CCHCHCHCH])(Cp)* + H*, 0.69 eV below the given state, which may be short-lived.", "On PET-MAD 19 of 64 starts of MoH2Cp2* on the clean face broke up, so it may split as it lands. Its state is only the lowest that stayed whole."]}, "run_times": ["a search for a fragment's layers with the learned potential PET-MAD (190 atoms): 2,971 s on 16 vCPUs (AMD EPYC).", "anneals by molecular dynamics, and relaxations with a learned potential, and not DFT (120 atoms): 97 s on one shared H100.", "relaxations with a learned potential, and not DFT (120 atoms): 1 s on one shared H100.", "rev-vdW-DF2 relaxation of a slab in our DFT code, 4 runs (120 atoms): 166 to 228 s each on 16 vCPUs (AMD EPYC).", "rev-vdW-DF2 single point on a slab in our DFT code, with a search for lower electronic states, 3 runs (120 to 143 atoms): 59 to 817 s each on 16 vCPUs (AMD EPYC).", "a search for a fragment's poses with the learned potential PET-MAD (123 atoms): 732 s on 16 vCPUs (AMD EPYC).", "a search for a step's saddles with the learned potential PET-MAD, 3 runs (123 to 143 atoms): 560 to 2,419 s each on 16 vCPUs (AMD EPYC, Intel Xeon).", "a search for a fragment's poses among spectators with the learned potential PET-MAD (143 atoms): 1,482 s on 16 vCPUs (AMD EPYC).", "rev-vdW-DF2 search for a saddle and its ends in our DFT code, with the learned potential PET-MAD choosing the steps, 2 runs (143 atoms): 3,270 to 6,286 s each on 16 vCPUs (Intel Xeon).", "r²SCAN+rVV10 single point on a slab in our DFT code, with a search for lower electronic states, 2 runs (120 to 143 atoms): 259 to 335 s each on 16 vCPUs (AMD EPYC).", "optB88-vdW single point on a slab in our DFT code, with a search for lower electronic states, 2 runs (120 to 143 atoms): 98 to 110 s each on 16 vCPUs (AMD EPYC).", "RPBE single point on a slab in our DFT code, with a search for lower electronic states, 2 runs (120 to 143 atoms): 79 to 141 s each on 16 vCPUs (AMD EPYC).", "rev-vdW-DF2 force constants of an adsorbate by finite differences in our DFT code, 4 runs (143 atoms): 935 to 2,969 s each on 16 vCPUs (AMD EPYC, Intel Xeon)."]}